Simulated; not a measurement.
{"formula": "Y2NbIr4Ge3", "space_group": "P-4m2", "property": "optical response and colour of a metal", "method": {"name": "r²SCAN", "program": "dft", "known_error": "In our tests on 21 metals, its reflectance near 633 nm missed the measured one by 4 percentage points in the median, but by 19 to 28 in copper, TiN and AuAl₂, and in an earlier test by 38 in VN."}, "notes": ["The spectrum is that of independent particles, without local fields or spin–orbit coupling. The free electrons' damping isn't calculated, but taken as 0.1 eV. The transitions between bands are smeared by 0.1 eV, and their lifetimes, which would smooth peaks and dips, are left out.", "A reflectance is a flat surface's at normal incidence, and the colour is that of its mirror reflection in daylight. They and ε are means over polarisations. The film is free-standing and has that mean ε, and the sunlight is AM1.5G. The sphere is far smaller than the wavelength, and a value for a range is a mean over photon energy. The dip is the lowest clear local minimum from 390 to 750 nm, and its place is only rough.", "The lowest plasmon is taken as the first energy at which ε₁ rises through zero with an ε₂ under 2, or under 5 if that zero is sharp. The strongest peak of energy loss can lie far higher. Over 8 eV ε₁ often grazes zero, so the plasmon can be many eV wide, and another zero could have counted. Its energy hasn't been tested against measurement."], "structure": {"cell": {"a": 4.118, "c": 10.688}, "sites": [["Y", "2g", 0, 0.5, 0.2658], ["Nb", "1a", 0, 0, 0], ["Ir", "1c", 0.5, 0.5, 0.5], ["Ir", "1d", 0, 0, 0.5], ["Ir", "2g", 0, 0.5, 0.8574], ["Ge", "1b", 0.5, 0.5, 0], ["Ge", "2g", 0, 0.5, 0.6296]], "relaxed_in": "r²SCAN", "starting_structure": "a calculated one from the Alexandria database"}, "values": {"unscreened_plasma_energy_of_free_electrons_eV": 2.41, "least_unscreened_plasma_energy_over_polarisations_eV": 1.59, "polarisation_of_plasmon_and_onset": "across c", "lowest_plasmon_eV": 17.83, "interband_onset_eV": null, "reflectance_percent": {"450 nm": 47, "550 nm": 43, "633 nm": 44, "650 nm": 45}, "permittivity_at_633_nm": {"ε1": 8.1, "ε2": 15}, "dip_in_reflectance": {"wavelength_nm": 580, "reflectance_percent": 43}, "interband_ε2": {"0.5 eV": 54, "0.75 eV": 25, "1 eV": 23, "1.25 eV": 18, "1.5 eV": 16, "2 eV": 14, "3 eV": 16, "5 eV": 11}, "colour_CIELAB": {"L*": 72, "a*": 1, "b*": -4, "C*": 4}, "sunlight_absorbed_by_an_opaque_piece_percent": 52, "daylight_through_a_10_nm_film_percent": 28, "width_of_hyperbolic_range_eV": 0.0, "absorption_of_a_small_sphere_in_water_um2_per_um3": {"400 to 700 nm": 11, "700 to 1350 nm": 5.6}, "mean_interband_ε2_from_800_to_2500_nm": 25}, "ground_state": {"method": "r²SCAN", "program": "dft", "energy_above_hull_meV_per_atom": 56, "magnetic_order": "none"}, "notes_on_the_results": {"notes": ["The free electrons' plasma energy is 2.41 eV (2.7 across c and 1.6 along c). The plasmon is given for light polarised across c, where the crystal conducts best. That polarisation's ε₁ first rises through zero at 0.96 eV, but with an ε₂ of 15 that is too damped to count as a plasmon. The lowest zero that is sharp, or has little loss, is the plasmon at 17.83 eV.", "Up to 8 eV, the mean ε₂ of the transitions between bands has a local peak of 18 at 2.8 eV. For light polarised across c, the ε₂ of the transitions between bands is already over 1 at 0.3 eV, the lowest energy that is looked at, so no onset is given. A clear window, in which it stays under 1 just above the plasmon, is looked for only where the plasmon lies under 5 eV.", "At 633 nm, depending on the polarisation, it reflects 43% across c and 46% along c, a contrast of 3 points.", "Between 0.5 and 5 eV, a small sphere of it in water absorbs with its most prominent peak at 1.16 eV, where its cross-section for each volume is 6.4 μm² per μm³ and ε is 3.2 + 11i for the polarisation that absorbs most. By 5 eV that cross-section has risen further, to 44. The sphere's plasmon needs ε₁ near −3.5 and a small ε₂.", "From 0.3 eV, the lowest energy that is looked at, to 0.95 eV, ε₁ is negative for one polarisation and positive for another, and that is the widest of several such stretches. But to count as hyperbolic it has to be larger in size than ε₂ in both, and no such range is 0.05 eV wide. Within that stretch it comes nearest at 0.83 eV, where ε is −6.5 + 17i across c and 14 + 34i along c."]}, "run_times": {"this_property": ["r²SCAN single point with independent-particle optics (10 atoms, 324 k-points, 162-point k-mesh for the optics, 163 bands, k·p interpolation between the k-points): 56 s on 4 vCPUs (AMD EPYC)."]}}